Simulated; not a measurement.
{"formula": "Ga4GeSb2Te", "space_group": "I-42m", "property": "point defect", "of": {"defect": "Mg on Ga's site"}, "method": {"name": "r²SCAN+rVV10 supercell at one k-point, searched from several starting structures in PBEsol, corrected for its size, and set against HSE06's band edges", "program": "VASP 6.6.1, with our DFT code for the band edges and the permittivity, and pydefect 0.10.1 for the correction", "known_error": "Twenty-four acceptors' levels were 0.26 eV from measured ones on average, and mostly too deep; formation energies were 0.5 eV off for Schottky and Frenkel pairs, nearly all in halides, and a like calculation of neutral oxygen vacancies was 0.8 eV off."}, "notes": ["Charges from +1 to −1 were calculated, in a supercell of 48 atoms whose images lie 11.3 Å apart. There, at one mean-value k-point, away from Γ, VASP relaxed eight defect structures with PBEsol, and then, with r²SCAN+rVV10, the best at each charge that the defect held. A relaxation stops, often at its first step in the second functional, once it is predicted to gain under 4 meV more in the first or 8 meV in the second, and that gain is counted. One that runs out of steps may have up to 50 meV left. The size correction (after Kumagai and Oba) uses a static permittivity of 16.1 to 16.5 by axis.", "Only the nearest neighbours are listed, so longer bonds may be left out.", "The remaining notes are on the crystal's structure and ground state.", "The ground state's two gaps alone don't show whether spin–orbit coupling has inverted the bands.", "Without spin–orbit coupling, a narrow gap in r²SCAN+rVV10 of a compound of Sb, Te, Hg or Tl can be too wide as well as too narrow.", "With spin–orbit coupling a gap in r²SCAN+rVV10 is usually too narrow, unless the bands are inverted, so it needn't be nearer the real one than the gap without."], "values": {"host_band_gap_eV": 0.91, "stable_charges": [0, -1], "transition_levels": [{"charges": "0/-1", "above_valence_band_eV": 0.01, "below_conduction_band_eV": 0.9, "kind": "shallow acceptor"}], "formation_energy_with_fermi_level_at_valence_band_top_eV": {"0": 1.55, "-1": 1.57}, "formation_energy_with_fermi_level_in_mid_gap_eV": 1.11, "growth_for_these_energies": {"favours_the_defect": "most", "chemical_potentials_from_elements_at_0_K_eV": {"Mg": -1.16, "Ga": 0.0}, "in_equilibrium_with": ["the phases into which the crystal would decompose, in its place", "elemental Ga", "elemental Ge", "solid Ga₂GeTe from Alexandria", "solid MgTe from the Materials Project"]}}, "structure": {"cell": {"a": 6.022, "c": 12.047}, "sites": [["Ga", "8i", 0.228, 0.228, 0.1223], ["Ge", "2a", 0, 0, 0], ["Sb", "4d", 0, 0.5, 0.25], ["Te", "2b", 0, 0, 0.5]], "relaxed_in": "r²SCAN+rVV10", "starting_structure": "a calculated one, made by putting other elements into a structure from the Materials Project or the Crystallography Open Database and relaxing it with the learned potential PET-OMat"}, "ground_state": {"method": "r²SCAN+rVV10", "program": "our DFT code", "energy_above_hull_meV_per_atom": 5, "magnetic_order": "none"}, "notes_on_the_results": {"notes": ["Aligned by the mean electrostatic potential, HSE06's valence-band top lies 0.13 eV below r²SCAN+rVV10's, and its conduction-band bottom 0.23 eV above r²SCAN+rVV10's, whose gap is 0.55 eV with the supercell's settings. These values leave out spin–orbit coupling, which narrows the ground state's gap by 0.19 eV. Unless it is said below, a deep level stays put while those edges move, so its depth changes by that edge's shift.", "The level (0/−1) is shallow: no deeper state of its hole was found by a search that began in PBEsol, and a hydrogen-like model with a calculated band mass of 0.26 free-electron masses binds it by roughly 0.013 eV.", "At a charge of −1, it has 1 Ge at 2.54 Å, 2 Sb at 2.71 Å and 1 Te at 2.78 Å, where Ga had 1 Ge at 2.44 Å, 2 Sb at 2.63 Å and 1 Te at 2.75 Å.", "These energies put the crystal 5 meV per atom above its competing phases of other formulas, which is within the functional's error, so it is taken as level with them, which narrows the chemical potentials' range or fixes them."]}, "run_times": {"this_property": ["Our DFT code, r²SCAN single point, 2 runs (8 atoms): 8 s (75 k-points) and 9 s (200 k-points) on 4 vCPUs (Intel Xeon).", "Our DFT code, r²SCAN single point with band energies, 3 runs (8 atoms, 5×5×5 k-mesh): from 9 s (bands at 4 k-points) to 20 s (bands at 70 k-points) on 4 vCPUs (Intel Xeon), summing to 39 s.", "Our DFT code, HSE06 single point with band energies (8 atoms, 75 k-points, bands at 1 k-point): 53 s on 16 vCPUs (AMD EPYC).", "Our DFT code, r²SCAN DFPT Γ-point phonons, permittivity and Born charges with their ground state (8 atoms, 200 k-points, further k-points of its own for the field's response): 2.4 min on 16 vCPUs (Intel Xeon).", "pydefect, finite-size charge corrections, 7 runs: 2 s each on 4 vCPUs (AMD EPYC), summing to 14 s.", "Its runs, timed or not, include those on the perfect crystal, and any on an element, but not those behind its hull of competing phases."]}}